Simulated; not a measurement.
{"formula": "Ca2ZnPuO6", "space_group": "P2_1/c", "property": "relaxed structure and formation energy", "method": {"name": "r²SCAN+U (U = 1 eV on Pu)", "program": "dft", "known_error": "On 18 oxides and halides of Np and Pu in our tests, each left out of the fit of its elements' energies, it missed measured formation enthalpies by 0.04 eV per atom on average, but, partly against estimated enthalpies, it put some halides 0.05 to 0.27 too low."}, "notes": ["A learned potential took the relaxation's first steps, and DFT finished it. No distortion of lower symmetry was looked for, except any that an order of spins or orbitals brings, so the crystal may be unstable against one.", "The values with spin–orbit coupling rest on a further run, with no atom moved and the spins started along c. All the others leave it out.", "The hull is built from a list of measured and predicted phases of these elements, in the same method. Most of those were relaxed by a learned potential and then loosely by DFT, which in a few left the potential's cell as it was.", "The energies of the metals with a U, and of O₂, F₂ and Cl₂, each have a shift that is fitted to measured formation enthalpies.", "The density takes Pu's mass number as 244.", "A label such as O1 counts that element's sites, in the structure's order.", "The formation energy is relative to fcc Ca, hcp Zn, Pu's fitted energy and O₂'s fitted energy.", "Our list of phases has no other structure of this formula, so none was compared.", "The moments on plutonium are the spins alone, without the orbital moment, which opposes the spin and is usually as large or larger. The real moments on plutonium, and their order, may be quite different, or they may vanish.", "Plutonium has no stable isotope, so this crystal is radioactive.", "Its gap is called direct or indirect in the zone of the magnetic cell, which is twice as large as the crystal's primitive cell and folds its bands.", "The formation energy isn't corrected for spin–orbit coupling.", "In our tests on NpO₂ and PuO₂, the gap in r²SCAN+U was 0.9 to 1.4 eV too narrow (against the measured gaps in McCleskey et al., J. Appl. Phys. 113, 013515, 2013).", "r²SCAN+U can choose the wrong magnetic order, or give one to a crystal that really has none."], "caution": "Some of these results are doubtful; see the notes after them.", "values": {"formation_energy_eV_per_atom": -2.76, "energy_above_hull_meV_per_atom": 55, "band_gap_eV": 1.26, "gap_is_direct": true, "least_direct_gap_eV": 1.26, "density_g_per_cm3": 6.36, "volume_Å3_per_atom": 12.67, "magnetic_order": "antiferromagnetic", "kind_of_order_is_decided_in_this_method": true, "net_moment_μB_per_formula_unit": 0.0, "band_gap_with_spin_orbit_eV": 1.84, "dimensions_of_bonding": 3, "is_polar": false, "nearest_neighbours_Å": {"Pu–O": 2.03, "Zn–O": 2.07, "Ca–O": 2.34}, "neighbours": {"Ca": "8 O at 2.34 to 2.99 Å [1 more O at 3.33 Å]", "Zn": "6 O (2 at 2.07, 2 at 2.08 and 2 at 2.19 Å) [ZnO₆ octahedron, angles 86 to 94°]", "Pu": "6 O (2 at 2.03 and 4 at 2.08 Å) [PuO₆ octahedron]", "O1": "1 Zn at 2.07 Å, 1 Pu at 2.08 Å and 3 Ca (1 at 2.36, 1 at 2.62 and 1 at 2.77 Å)", "O2": "1 Pu at 2.08 Å, 1 Zn at 2.08 Å and 3 Ca (1 at 2.35, 1 at 2.53 and 1 at 2.99 Å)", "O3": "1 Pu at 2.03 Å, 1 Zn at 2.19 Å and 2 Ca at 2.34 and 2.42 Å"}, "shortest_distances_of_other_pairs_Å": {"Ca–Zn": 3.2, "Ca–Pu": 3.26, "Ca–Ca": 3.82, "Zn–Pu": 3.98}, "lowest_mixture_of_other_formulas": [{"formula": "Ca3PuO6", "space_group": "R-3", "share_of_atoms": 0.5, "formation_energy_eV_per_atom": -3.153, "structure_is_by_analogy": true}, {"formula": "Ca2Pu2O7", "space_group": "P-1", "share_of_atoms": 0.275, "formation_energy_eV_per_atom": -3.259, "structure_is_by_analogy": true}, {"formula": "ZnO", "space_group": "P6_3mc", "share_of_atoms": 0.2, "formation_energy_eV_per_atom": -1.71, "structure_is_from": "the Materials Project"}, {"formula": "O2", "share_of_atoms": 0.025}], "energy_above_that_mixture_meV_per_atom": 55}, "structure": {"cell": {"a": 5.557, "b": 5.707, "c": 9.617, "beta": 123.81}, "sites": [["Ca", "4e", 0.222, 0.0554, 0.7441], ["Zn", "2a", 0, 0, 0], ["Pu", "2d", 0.5, 0, 0.5], ["O", "4e", 0.1471, 0.2014, 0.4478], ["O", "4e", 0.2355, 0.7067, 0.4374], ["O", "4e", 0.3717, 0.043, 0.2587]], "relaxed_in": "r²SCAN+U (U = 1 eV on Pu)", "before_relaxation": {"source": "a calculated one from the Alexandria database", "space_group": "P2_1/c", "cell": {"a": 5.595, "b": 5.785, "c": 9.729, "beta": 124.05}, "sites": [["Ca", "4e", 0.2273, 0.0559, 0.7455], ["Zn", "2a", 0, 0, 0], ["Pu", "2d", 0.5, 0, 0.5], ["O", "4e", 0.1494, 0.1977, 0.4467], ["O", "4e", 0.2419, 0.7077, 0.4374], ["O", "4e", 0.367, 0.044, 0.2557]]}}, "notes_on_the_results": {"notes": ["Through its 8 O, Ca shares faces with 1 Zn and 1 Pu, edges with 4 Ca, 2 Zn and 2 Pu, and corners with 6 Ca, 1 Zn and 1 Pu. Through its 6 O, Zn shares faces with 2 Ca, edges with 4 Ca, and corners with 2 Ca and 6 Pu. Through its 6 O, Pu shares faces with 2 Ca, edges with 4 Ca, and corners with 2 Ca and 6 Zn.", "Occupations of the f shells' natural orbitals, out of 1 for each spin, with U = 1 eV on Pu: Pu, majority 0.99, 0.98, 0.52, 0.45, 0.34, 0.20, 0.18 and minority 0.29, 0.26 × 2, 0.14 × 2, 0.09, 0.00. These 5f orbitals are found without spin–orbit coupling, which would mix them, so the real states are combinations of them.", "The electrons with a U may settle in several states, and this is the lowest that a search found in this cell.", "Its band edges weren't searched for again with spin–orbit coupling, so its gap with that may be too wide.", "Spin–orbit coupling takes its largest spin moment from 2.11 to 0.04 μB.", "A run with spin–orbit coupling can settle in several states, so it was started both afresh and from the saved density of a run without the coupling. A further start, from very small moments on Pu, ended 86 meV per Pu atom below the lower of those, which had a gap of 1.13 eV. So that further start gives the values with the coupling. In the state that is given, Pu's spin density nearly cancels within the atom, so its moment may exist only without the coupling. These starts can't rule out a still lower state. Each run that read the density was on the DFT code, and its time includes a repeat of the run that saved it."]}, "run_times": {"relaxation_and_ground_state": ["The learned potential PET-OMat, first guess at the structure, which DFT may not use (20 atoms): 13 s on 4 vCPUs (AMD EPYC).", "r²SCAN+U single point, 7 runs (20 atoms): from 6 s (24 k-points, light settings) to 50 s (36 k-points, spin-polarised) on 4 vCPUs (AMD EPYC), summing to 2.6 min.", "r²SCAN+U single point, 12 runs (spin-polarised): from 13 s (40 atoms, 12 k-points, light settings) to 3.1 min (40 atoms, 80 k-points) on 16 vCPUs, summing to 9.4 min.", "r²SCAN+U search for the lowest filling of the orbitals, 2 runs (spin-polarised, light settings): 18 s (20 atoms, 12 k-points) and 18 s (40 atoms, 9 k-points) on 4 vCPUs (AMD EPYC).", "r²SCAN+U relaxation (20 atoms, 36 k-points, spin-polarised, 10 steps): 3.1 min on 16 vCPUs (Intel Xeon).", "r²SCAN+U single point with band energies, 3 runs (40 atoms, spin-polarised): from 58 s (12 k-points, bands at 11 k-points) to 1.9 min (80 k-points, bands at 29 k-points) on 16 vCPUs, summing to 3.9 min.", "r²SCAN+U+SOC single point with band energies, 3 runs (40 atoms, 12 k-points, bands at 11 k-points): 8.5 to 18 min each on 16 vCPUs (Intel Xeon), summing to 36 min.", "Together these used 14 vCPU-hours."]}}